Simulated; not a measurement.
{"material": "amorphous Ge₅Te₅₂S₄₃", "nominal_atomic_percent": {"Ge": 5.0, "S": 43.0, "Te": 52.0}, "how_its_cells_were_made": "A learned potential (a NEP) cooled 6 melts of about 100 atoms (starting temperature 1200 K) at 0.7 K/ps, under 0.3 GPa, and another, PET-MAD, annealed them. VASP, in r²SCAN+rVV10 without spin, then relaxed each glass's atoms and volume at 0 K. The melts were cooled under a load, which was chosen to bring six trial glasses near their measured densities. So fast a quench leaves more disorder than a real glass has, and the composition may really crystallise or unmix.", "cell": "Number 3 of 6. One cell's values scatter about the glass's.", "atoms_in_the_cell": {"Ge": 5, "S": 43, "Te": 52}, "structure": {"method": "A learned potential's quench, last relaxed in r²SCAN+rVV10 by our DFT code.", "cubic_cell_side_angstrom": 14.623, "positions_angstrom": {"Ge": [[12.04, 8.55, 12.34], [14.19, 8.4, 9.29], [14.13, 3.41, 12.15], [2.03, 1.51, 10.88], [5.8, 10.85, 12.28]], "S": [[12.25, 2.26, 11.88], [13.71, 3.27, 2.19], [1.16, 12.66, 1.01], [7.85, 1.52, 2.27], [13.05, 8.78, 14.24], [11.99, 4.22, 2.68], [13.05, 10.24, 8.62], [13.3, 14.15, 2.82], [13.13, 7.24, 10.85], [13.73, 2.67, 5.89], [9.62, 11.13, 1.34], [10.11, 7.38, 12.26], [1.58, 9.16, 10.0], [4.13, 2.21, 10.74], [8.37, 5.73, 9.27], [1.7, 13.95, 10.43], [2.32, 3.19, 1.75], [10.24, 14.4, 7.01], [11.76, 13.9, 14.44], [11.9, 2.24, 5.21], [1.68, 7.73, 13.26], [4.25, 12.24, 11.55], [5.8, 5.54, 12.43], [13.88, 5.0, 13.68], [11.53, 10.59, 11.46], [11.48, 13.51, 8.34], [6.62, 11.6, 14.22], [14.32, 6.98, 7.57], [4.06, 5.3, 3.83], [4.13, 13.82, 8.33], [1.15, 2.06, 12.83], [4.28, 10.47, 4.16], [3.35, 12.69, 13.35], [12.79, 0.49, 1.13], [8.32, 5.29, 14.62], [7.43, 10.37, 10.91], [0.8, 2.57, 9.26], [1.26, 9.65, 2.25], [0.2, 4.31, 10.2], [7.65, 4.71, 12.77], [11.23, 9.9, 9.51], [4.98, 8.82, 12.83], [8.49, 2.6, 7.53]], "Te": [[13.1, 0.61, 8.84], [8.72, 7.82, 14.28], [8.45, 8.67, 7.66], [4.64, 1.17, 4.61], [2.31, 7.56, 2.94], [3.13, 11.21, 2.07], [0.64, 11.76, 13.45], [2.27, 14.54, 3.76], [6.62, 12.18, 2.94], [10.64, 5.42, 6.01], [5.14, 7.35, 9.17], [8.87, 13.51, 1.93], [12.54, 11.4, 14.53], [5.07, 4.86, 6.14], [11.41, 14.38, 4.6], [8.08, 2.37, 5.02], [6.75, 7.78, 11.55], [4.02, 12.3, 6.26], [3.33, 2.78, 6.54], [7.9, 13.72, 9.81], [7.0, 12.91, 5.61], [6.28, 8.05, 1.92], [8.78, 0.3, 13.52], [1.99, 0.87, 1.16], [8.88, 11.39, 7.18], [2.33, 7.12, 10.99], [6.83, 3.8, 8.76], [12.29, 6.49, 1.79], [10.89, 4.29, 12.04], [10.62, 4.98, 9.27], [0.84, 3.41, 3.89], [12.05, 11.63, 5.38], [8.38, 5.17, 4.31], [8.33, 8.33, 3.74], [14.17, 13.54, 11.41], [1.14, 12.15, 7.33], [6.3, 8.56, 5.9], [1.55, 5.55, 14.27], [4.76, 2.48, 13.08], [8.85, 1.42, 10.99], [13.47, 7.53, 4.0], [2.88, 8.41, 5.61], [0.02, 11.0, 4.97], [5.95, 0.03, 13.6], [2.01, 6.25, 7.29], [6.18, 0.4, 8.09], [4.57, 9.85, 8.08], [0.25, 0.18, 6.67], [5.56, 1.37, 1.64], [8.98, 10.99, 13.65], [11.24, 8.08, 5.63], [5.73, 5.28, 2.08]]}}, "density": {"method": "The volume that VASP's r²SCAN+rVV10 gave after the learned potential's quench.", "known_error": "It was about 4% under the measured density in 32 chalcogenide glasses and films.", "g_per_cm3": 4.45}, "thermal_conductivity": {"method": "Calculated by the harmonic theory of Allen and Feldman, in r²SCAN+rVV10 without spin, by our plane-wave PAW DFT code. That relaxed the cell's atoms again at its volume, to 0.003 eV/Å, and found its force constants by perturbation theory, at 300 eV and Γ. They were interpolated to 4×4×4 wavevectors. The long-ranged forces of the Born charges are left out in this cell, where the filled and empty levels at that k-point, which may be a defect's, lie within 0.5 eV, and the levels there are smeared by 0.05 eV. A mode's diffusivity sums its couplings to the others by the heat flux, and we gave that sum's delta function a Gaussian's standard deviation of 0.38 meV, which is four spacings of the lower half of the modes. The modes have Bose–Einstein statistics, and the structure is frozen at every temperature. Anharmonicity, the long free paths of sound waves, any electrons' heat and a film's interfaces are left out.", "known_error": "It usually reads low, and it failed its check on changes. For about 35 chalcogenide glasses and films at room temperature, it gave a median of about 0.75 of the measured value, and 0.6 to 1.15 for eight in ten. Most bulk selenides read about 0.7, as did Ge₂Sb₂Te₅, the best-measured film, while one laboratory's films and two Te-rich glasses mostly read high. It followed the changes among bulk Ge–Ga–Se glasses, but among like tellurides it did worse than assuming none. Other temperatures are unchecked, and many such glasses soften or crystallise below 600 K.", "at_300_k_w_per_m_k": 0.138, "along_x_y_and_z_at_300_k_w_per_m_k": [0.142, 0.135, 0.138], "by_temperature_w_per_m_k": {"100 K": 0.127, "150 K": 0.134, "200 K": 0.136, "250 K": 0.138, "300 K": 0.138, "400 K": 0.139, "500 K": 0.14, "600 K": 0.14}}, "run_times": ["r²SCAN+rVV10 relaxation, perturbation theory and Allen–Feldman sums in our DFT code (100 atoms): 866 s on 16 vCPUs (AMD EPYC)."]}